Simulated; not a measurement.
{"formula": "SrMgGe", "space_group": "P-62m", "property": "Bader charges", "method": {"name": "r²SCAN, with Bader's analysis of the density", "program": "our DFT code", "known_error": "In our tests on over 100 crystals, our DFT code's and VASP's mean charges of an element differed by 0.01 e in the median, and by about 0.3 e at most, in perchlorates, where our DFT code's match a calculation with all the electrons."}, "notes": ["Sites are numbered by element in the order of the structure's list, and are given only where an element's atoms differ by 0.05 e or more.", "A Bader charge is not an oxidation state: in a salt it's usually smaller, and in an alloy it also counts how the atoms share the space.", "Our own script averages the atoms' charges, and gives any maximum of the density on a bond between two like atoms of a non-metal or metalloid to those atoms.", "Electrons between the atoms, as in an electride, count as an atom's unless the density has a maximum there."], "caution": "The crystal's structure or ground state is in some doubt; see the notes after the results.", "values": {"mean_charges_e": {"Sr": 1.3, "Mg": 1.35, "Ge": -2.65}, "charges_of_unlike_sites_e": {"Ge1": -2.83, "Ge2": -2.56}, "mean_basin_volumes_Å3": {"Sr": 20.3, "Mg": 9.8, "Ge": 47.5}}, "structure": {"cell": {"a": 7.56, "c": 4.703}, "sites": [["Sr", "3f", 0.4224, 0, 0], ["Mg", "3g", 0.748, 0, 0.5], ["Ge", "1a", 0, 0, 0], ["Ge", "2d", "1/3", "2/3", 0.5]], "relaxed_in": "r²SCAN", "starting_structure": "a calculated one from the Alexandria database"}, "ground_state": {"method": "r²SCAN", "program": "our DFT code", "energy_above_hull_meV_per_atom": 52, "magnetic_order": "none"}, "notes_on_the_results": {"notes": ["The remaining notes are on the crystal's structure and ground state.", "The crystal lies 52 meV per atom above another structure of this formula, one built by analogy with a form of BaMgGe, in space group P4/nmm.", "Another structure of this formula, one from the Materials Project in space group Pnma, lies 41 meV per atom below the crystal.", "The ground state's bands, in r²SCAN, touch or overlap only slightly, and that functional can close a real gap."]}, "run_times": {"this_property": ["Our DFT code, r²SCAN single point with Bader charges (9 atoms, 200 k-points): 25 s on 4 vCPUs (Intel Xeon)."]}}